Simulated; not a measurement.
{"formula": "Ti4CSb", "space_group": "C2/c", "property": "optical response and colour of a metal", "method": {"name": "r²SCAN", "program": "dft", "known_error": "In our tests on 21 metals, its reflectance near 633 nm missed the measured one by 4 percentage points in the median, but by 19 to 28 in copper, TiN and AuAl₂, and in an earlier test by 38 in VN."}, "notes": ["The spectrum is that of independent particles, without local fields or spin–orbit coupling. The free electrons' damping isn't calculated, but taken as 0.1 eV. The transitions between bands are smeared by 0.1 eV, and their lifetimes, which would smooth peaks and dips, are left out.", "A reflectance is a flat surface's at normal incidence, and the colour is that of its mirror reflection in daylight. They and ε are means over polarisations. The film is free-standing and has that mean ε, and the sunlight is AM1.5G. The sphere is far smaller than the wavelength, and a value for a range is a mean over photon energy. The dip is the lowest clear local minimum from 390 to 750 nm, and its place is only rough.", "The lowest plasmon is taken as the first energy at which ε₁ rises through zero with an ε₂ under 2, or under 5 if that zero is sharp. The strongest peak of energy loss can lie far higher. Over 8 eV ε₁ often grazes zero, so the plasmon can be many eV wide, and another zero could have counted. Its energy hasn't been tested against measurement."], "values": {"unscreened_plasma_energy_of_free_electrons_eV": 1.92, "least_unscreened_plasma_energy_over_polarisations_eV": 1.67, "polarisation_of_plasmon_and_onset": "in the direction in which the crystal conducts best", "lowest_plasmon_eV": 17.68, "interband_onset_eV": null, "reflectance_percent": {"450 nm": 45, "550 nm": 48, "633 nm": 49, "650 nm": 50}, "permittivity_at_633_nm": {"ε1": 3.3, "ε2": 18}, "dip_in_reflectance": {"wavelength_nm": 400, "reflectance_percent": 44}, "interband_ε2": {"0.5 eV": 52, "0.75 eV": 40, "1 eV": 32, "1.25 eV": 31, "1.5 eV": 25, "2 eV": 17, "3 eV": 14, "5 eV": 9.3}, "colour_CIELAB": {"L*": 75, "a*": 0, "b*": 3, "C*": 3}, "sunlight_absorbed_by_an_opaque_piece_percent": 47, "daylight_through_a_10_nm_film_percent": 26, "width_of_hyperbolic_range_eV": 0.0, "absorption_of_a_small_sphere_in_water_um2_per_um3": {"400 to 700 nm": 14, "700 to 1350 nm": 4.9}, "mean_interband_ε2_from_800_to_2500_nm": 35}, "structure": {"cell": {"a": 12.795, "b": 5.082, "c": 6.061, "beta": 105.36}, "sites": [["Ti", "8f", 0.0991, 0.0867, 0.9487], ["Ti", "8f", 0.1957, 0.429, 0.6684], ["C", "4c", 0.25, 0.25, 0], ["Sb", "4e", 0, 0.385, 0.25]], "relaxed_in": "r²SCAN", "starting_structure": "a calculated one from the Alexandria database"}, "ground_state": {"method": "r²SCAN", "program": "dft", "energy_above_hull_meV_per_atom": 106, "magnetic_order": "none"}, "notes_on_the_results": {"notes": ["The free electrons' plasma energy is 1.92 eV (2.2 at 51° from c, 1.9 at 36° from a and 1.7 along b). The plasmon is given for light polarised in the direction in which the crystal conducts best. That polarisation's ε₁ first rises through zero at 0.38 eV, but with an ε₂ of 77 that is too damped to count as a plasmon. The lowest zero that is sharp, or has little loss, is the plasmon at 17.68 eV.", "For light polarised in the direction in which the crystal conducts best, the ε₂ of the transitions between bands is already over 1 at 0.3 eV, the lowest energy that is looked at, so no onset is given. A clear window, in which it stays under 1 just above the plasmon, is looked for only where the plasmon lies under 5 eV.", "At 633 nm, depending on the polarisation, the reflectance runs from 48 to 50%, a contrast of 3 points by the unrounded values.", "The absorption of a small sphere of it in water has no strong, clear peak between 0.5 and 5 eV, but rises to 48 μm² per μm³ by 5 eV. The sphere's plasmon needs ε₁ near −3.5 and a small ε₂.", "From 3.39 eV to 5.13 eV, ε₁ is negative for one polarisation and positive for another, and that is the widest of several such stretches. But to count as hyperbolic it has to be larger in size than ε₂ in both, and no such range is 0.05 eV wide. Within that stretch it comes nearest at 4.68 eV, where ε is −2.2 + 9.6i at 15° from c and 2.0 + 9.1i at 30° from a."]}, "run_times": {"this_property": ["r²SCAN single point with independent-particle optics (12 atoms, 336 k-points, 166 bands, k·p interpolation between the k-points): 42 s on 16 vCPUs (AMD EPYC)."]}}